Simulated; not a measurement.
{"formula": "Li6CuF12", "space_group": "R-3", "property": "band gap", "method": {"name": "HSE06, without phonons or spin–orbit coupling", "program": "dft", "known_error": "We have no test on such magnets, and in our tests on 44 magnetic insulators of 3d metals HSE06 missed the measured gap by 0.7 eV on average."}, "notes": ["Coordinates of k are in the reciprocal axes of the conventional cell.", "The remaining notes are on the crystal's structure and ground state.", "Without a U, r²SCAN can turn an insulating oxide or halide with moments into a metal.", "r²SCAN can give a metal moments that are too large, or that the real one lacks, and can choose the wrong order."], "structure": {"cell": {"a": 8.694, "c": 8.649}, "sites": [["Li", "18f", 0.0158, 0.2339, 0.6249], ["Cu", "3a", 0, 0, 0], ["F", "18f", -0.0016, 0.8318, 0.1184], ["F", "18f", 0.0141, 0.2184, 0.3941]], "relaxed_in": "r²SCAN", "starting_structure": "a calculated one from the Alexandria database"}, "values": {"band_gap_eV": 0.06, "gap_type": "direct", "valence_top_at": "zone-boundary point k = (0, 1, 0.5)", "conduction_bottom_at": "zone-boundary point k = (0, 1, 0.5)", "least_direct_gap_eV": 0.06, "sizes_of_the_largest_moments_within_atomic_spheres_μB": {"F": 0.17}}, "ground_state": {"method": "r²SCAN", "program": "dft", "energy_above_hull_meV_per_atom": 112, "band_gap_eV": 0.0, "magnetic_order": "ferromagnetic"}, "notes_on_the_results": {"notes": ["Both edges belong to the minority spin.", "The remaining notes are on the crystal's structure and ground state.", "The ground state's Fermi level lies about 0.1 eV below a gap of about 0.3 eV, with 1 hole between them for every 19 atoms."]}, "run_times": {"this_property": ["HSE06 single point with band energies, 3 runs (19 atoms, 100 k-points, spin-polarised): from 43 s (bands at 7 k-points) to 2.3 min (bands at 3 k-points) on 16 vCPUs, summing to 4.5 min.", "PBEsol+U single point (19 atoms, 3×3×3 k-mesh, spin-polarised): 3 s on 4 vCPUs (AMD EPYC).", "HSE06 single point (19 atoms, 100 k-points, spin-polarised): 29 s on 16 vCPUs (AMD EPYC).", "Together these used 80 vCPU-minutes."]}}